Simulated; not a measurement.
{"formula": "MgAu5Al", "space_group": "P4/mmm", "property": "core-level shift in X-ray photoemission", "of": {"line": "Au 4f", "reference": "gold, in space group 225"}, "method": {"name": "r²SCAN without spin–orbit coupling, with a core electron lifted to the Fermi level on one atom in a supercell of 28 atoms, and the valence electrons relaxed (ΔSCF). Our own script subtracts the reference crystal's result", "program": "VASP 6.6.1", "known_error": "In our tests on 43 lines of metals it missed the measured shifts by 0.3 eV on average, and Pd's and Pt's in intermetallics were about 0.6 too high."}, "notes": ["The sites of Au are numbered as the structure lists them, and a value without a site is the mean over its atoms.", "A positive shift is a higher binding energy than the reference's. The initial-state part is from the level's depth in the ground state, and the screening part is positive where the hole is screened less well than in the reference. Satellites, vibrations and surfaces are left out.", "The level's depth is from the crystal's own cell, and the screening part from two runs of the supercell with the same settings, with the hole and without. There the hole's atom is a species of its own, and the others may have softer PAW files.", "The reference was calculated at its measured structure."], "structure": {"cell": {"a": 4.235, "c": 6.945}, "sites": [["Mg", "1a", 0, 0, 0], ["Au", "1c", 0.5, 0.5, 0], ["Au", "4i", 0, 0.5, 0.2847], ["Al", "1d", 0.5, 0.5, 0.5]], "relaxed_in": "r²SCAN", "starting_structure": "a guess, made by putting other elements into another crystal's structure, and relaxing or resizing it with learned potentials"}, "values": {"binding_energy_from_the_fermi_level_eV": 84.59, "binding_energy_shift_eV": 0.59, "initial_state_part_eV": 0.52, "screening_part_eV": 0.07, "binding_energy_from_the_fermi_level_by_site_eV": {"Au1": 84.45, "Au2": 84.63}, "binding_energy_shift_by_site_eV": {"Au1": 0.45, "Au2": 0.63}, "initial_state_part_by_site_eV": {"Au1": 0.41, "Au2": 0.55}, "screening_part_by_site_eV": {"Au1": 0.04, "Au2": 0.08}, "counted_from": "the Fermi level", "reference_counted_from": "the Fermi level"}, "ground_state": {"method": "r²SCAN", "program": "our DFT code", "energy_above_hull_meV_per_atom": 5, "magnetic_order": "none"}, "run_times": {"this_property": ["VASP, r²SCAN ground state with its core levels, 2 runs: 14 s (1 atom, 23×23×23 k-mesh) and 99 s (7 atoms, 720 k-points) on 16 vCPUs (AMD EPYC).", "VASP, r²SCAN ΔSCF core-level binding energy from a ground state and a core-hole run, 3 runs: from 2.1 min (27 atoms, 4×4×4 k-mesh) to 9.1 min (28 atoms, 75 k-points) on 16 vCPUs (AMD EPYC), summing to 17 min.", "Together these used 5.0 vCPU-hours.", "Its runs, timed or not, include those on its reference."]}}